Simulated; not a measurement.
{"formula": "TiPS", "space_group": "Immm", "property": "electric field gradients and quadrupole couplings", "method": {"name": "r²SCAN", "program": "dft", "known_error": "In our tests on 74 crystals, 83 quadrupole couplings of various elements lay typically 10% from the measured ones, and within 25% four times in five, though small ones can be far off."}, "notes": ["The gradients are for atoms at rest. Vzz is the tensor's principal value of largest size. A coupling is the size of eQVzz/h, for the isotope's tabulated quadrupole moment Q (Stone, IAEA, INDC(NDS)-0833, 2021)."], "caution": "Some of these results are doubtful; see the notes after them.", "values": {"sites": {"Ti": {"Vzz_1e21_V_per_m2": -1.37, "asymmetry": 0.16, "Vzz_axis": "along c", "isotope": "49Ti", "quadrupole_coupling_size_MHz": 8.16, "highest_NQR_line_MHz": 1.74}, "P": {"Vzz_1e21_V_per_m2": 6.97, "asymmetry": 0.5}, "S": {"Vzz_1e21_V_per_m2": -0.21, "asymmetry": 0.47, "isotope": "33S", "quadrupole_coupling_size_MHz": 0.346, "highest_NQR_line_MHz": 0.179}}}, "structure": {"cell": {"a": 3.348, "b": 4.731, "c": 11.707}, "sites": [["Ti", "4i", 0, 0, 0.3681], ["P", "4g", 0, 0.2356, 0], ["S", "4j", 0.5, 0, 0.2125]], "relaxed_in": "r²SCAN", "starting_structure": "a calculated one from the Alexandria database"}, "ground_state": {"method": "r²SCAN", "program": "dft", "energy_above_hull_meV_per_atom": 21, "magnetic_order": "none"}, "notes_on_the_results": {"notes": ["At P and S, a coarser mesh of k-points may change the gradient by up to a quarter, or by 0.04 × 10²¹ V/m² where it is small.", "The remaining notes are on the crystal's structure and ground state.", "The ground state's bands, in r²SCAN, touch or overlap only slightly, and that functional can close a real gap."]}, "run_times": {"this_property": ["r²SCAN single point with electric field gradients, 2 runs (6 atoms): 9 s (2,560 k-points) and 13 s (4,608 k-points) on 16 vCPUs (AMD EPYC)."]}}